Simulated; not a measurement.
{"formula": "FeMoTe2", "space_group": "P3m1", "property": "refractive index and optical absorption", "method": {"name": "r²SCAN+rVV10 by independent particles, moved to HSE06's gap, without excitons, local fields, phonons or spin–orbit coupling", "program": "dft", "known_error": "In our test on PbTe, whose gap spin–orbit coupling nearly closes, this method falsely made it a solar cell of 28% efficiency."}, "notes": ["The shift exceeds the gap that it corrects, so the strength of the absorption near the edge is uncertain. Where that absorption is strong, the index is uncertain too, even at long wavelengths. In a magnet one shift for all transitions is crude, and those within an ion's own shell, which colour many such crystals, are missing. Its magnetic order, with its orbitals, has less symmetry than the given structure, and so adds to any difference between polarisations. Domains, or warmth, would average that part out. Local fields would lower the index and the absorption most for light polarised perpendicular to its layers. In our tests on four layered semiconductors, that index less the one within the layers was 0.2 to 0.6 too high, so a large birefringence may be half the real one, and a small one many times too small or of the wrong sign. If p, d or f levels of Te form a band edge, spin–orbit coupling mixes them, which can brighten a weak or forbidden transition, though not one that parity forbids, and can shrink the spread between polarisations.", "Spin–orbit coupling, which is left out, may change the gap and this spectrum.", "HSE06 can open a false gap in a magnetic chalcogenide, pnictide or intermetallic compound of V, Cr, Fe, Co or Ni that is really a metal, or make a real gap far too wide: in one of our tests three times the measured one.", "The onsets share the error of HSE06's gap. In our tests on 44 magnetic insulators of 3d metals, HSE06 missed the measured gap, mostly an edge of absorption, by 0.7 eV on average, and was usually too wide.", "The remaining notes are on the crystal's structure and ground state.", "r²SCAN's large moments can open a gap in a chalcogenide or pnictide of Fe, Co or Ni that is really a metal, as FeSe is, though a real gap may also be over twice as wide.", "r²SCAN+rVV10 can choose the wrong magnetic order, or give one to a crystal that really has none.", "r²SCAN puts the magnetic metals Cr, Fe and Co too low in energy beside many of their compounds, so this crystal's energy above the hull may be too high."], "caution": "Some of these results are doubtful; see the notes after them.", "values": {"refractive_index_at_long_wavelengths": 4.69, "electronic_permittivity": 22.0, "refractive_index_at_589_nm": 3.82, "refractive_index_at_589_nm_by_polarisation": {"across c": 4.02, "along c": 3.45}, "birefringence_at_long_wavelengths": 0.996, "birefringence_at_589_nm": 0.485, "abbe_number": null, "onset_of_direct_absorption_at_1_per_μm_eV": 0.68, "onset_above_band_gap_eV": 0.55, "onset_of_direct_absorption_at_10_per_μm_eV": 1.11, "direct_absorption_at_589_nm_per_μm": 34, "efficiency_of_an_ideal_solar_cell_0.5_μm_thick_by_direct_absorption_percent": 0.3}, "structure": {"cell": {"a": 3.934, "c": 6.931}, "sites": [["Fe", "1a", 0, 0, 0], ["Mo", "1b", "1/3", "2/3", 0.117], ["Te", "1a", 0, 0, 0.3609], ["Te", "1c", "2/3", "1/3", 0.8295]], "relaxed_in": "r²SCAN+rVV10", "starting_structure": "a calculated one from the Alexandria database"}, "ground_state": {"method": "r²SCAN+rVV10", "program": "dft", "energy_above_hull_meV_per_atom": 174, "magnetic_order": "antiferromagnetic"}, "notes_on_the_results": {"notes": ["Spin–orbit coupling takes much of r²SCAN+rVV10's gap, so this spectrum, which lacks it, may be far from the real one.", "Every transition is moved up by 0.52 eV, which makes the least direct gap 0.68 eV, as in HSE06. The band gap in HSE06 is 0.13 eV, and without phonons nothing is absorbed between the two.", "The transition across r²SCAN+rVV10's least direct gap is weak: its Kane energy 2|p|²/m is 0.24 eV, as a mean over polarisations (0.22 across c and 0.27 along c). The first transition at that point whose mean Kane energy is 1 eV or more lies 2.50 eV higher.", "Some polarisation reaches 1 per μm at 0.68 eV, and at 0.89 eV all of them do, a spread of 0.21 eV.", "Up to 8 eV, the mean ε₂, smoothed by 0.1 eV, has peaks of 20 at 1.4 eV and 18 at 3.3 eV.", "Light of 589 nm lies above the direct gap, so the index there is the real part of a complex one, which we haven't tested and which can change fast with the wavelength. The mean index doesn't rise from 656 nm to 486, where it is 3.83 and 3.81, so it has no Abbe number.", "Sunlight (AM1.5G) offers 69.0 mA/cm² above the band gap of 0.13 eV, of which a film 500 nm thick on a mirror, with no reflection at its front, absorbs 61.0 by direct transitions. With only the radiative loss of a perfect absorber with that gap, a film's efficiency would be 0.3%. That is as uncertain as the absorption near the edge.", "The order of its spins splits polarisations that the given structure makes alike, so the spread of the onsets is unsure, and the birefringence may owe something to that order.", "The remaining notes are on the crystal's structure and ground state.", "In its magnetic order, a distortion strains the crystal by up to 0.9% and shifts atoms by up to 0.02 Å, which is averaged out in the structure that is given."]}, "run_times": {"this_property": ["HSE06 single point with band energies, 2 runs (8 atoms, 48 k-points, spin-polarised): 48 s (bands at 5 k-points) and 81 s (bands at 8 k-points) on 16 vCPUs.", "PBEsol+U single point, 4 runs (8 atoms, 18 k-points, spin-polarised): 5 to 8 s each on 4 vCPUs (Intel Xeon), summing to 27 s.", "PBEsol+U search for the lowest filling of the orbitals (8 atoms, 18 k-points, spin-polarised, light settings): 40 s on 4 vCPUs (Intel Xeon).", "HSE06 single point (8 atoms, 48 k-points, spin-polarised): 31 s on 16 vCPUs (Intel Xeon).", "r²SCAN+rVV10 single point with independent-particle optics (8 atoms, 192 k-points, 96-point k-mesh for the optics, 117 bands, k·p interpolation between the k-points, spin-polarised): 48 s on 16 vCPUs (AMD EPYC).", "r²SCAN+rVV10 single point with independent-particle optics (8 atoms, 192 k-points, 1 k-point for the optics, 31 empty bands, spin-polarised): 45 s on 16 vCPUs (AMD EPYC).", "Together these used 72 vCPU-minutes."]}}